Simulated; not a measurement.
{"formula": "CeRu2Si2", "space_group": "I4/mmm", "property": "the elastic constants, and the bulk, shear and Young's moduli", "method": {"name": "small strains, starting from the crystal as relaxed in MS2", "program": "VASP 6.6.1", "run_in": "MS2", "as_run": ["VASP strained the relaxed crystal, in MS2."], "in_general": "The cell is strained slightly along each independent direction, its atoms are relaxed, and the elastic constants are read from the stresses, in the ground state's own method and magnetic order. The moduli are Hill's means for a dense polycrystal at 0 K. They say how a perfect crystal gives at first, and nothing of when it yields or breaks. Our DFT code, VASP or ABINIT gives the forces and stresses, and our own scripts fit the constants to them. Outside our DFT code they also relax the atoms, and they correct VASP's stress for its cutoff."}, "notes": ["VASP strained the relaxed crystal, in MS2."], "caution": "Some of these results are doubtful; see the notes after them.", "structure": {"cell": {"a": 4.174, "c": 9.627}, "sites": [["Ce", "2a", 0, 0, 0], ["Ru", "4d", 0, 0.5, 0.25], ["Si", "4e", 0, 0, 0.3683]], "relaxed_in": "MS2", "starting_structure": "a measured one from the Crystallography Open Database"}, "values": {"bulk_modulus_in_GPa": null, "shear_modulus_in_GPa": null, "Young's_modulus_in_GPa": null}, "notes_on_the_results": {"notes": ["Stiffness: no reliable result. The energy jumps in a strained cell, as it does where the electrons end in another state, so the stresses give no reliable elastic constants.", "A linear fit to the stresses all the same gives, in GPa, C₁₁ = 263, C₁₂ = 132, C₁₃ = 87.8, C₃₃ = 226, C₄₄ = 81.9, C₆₆ = 120 (atoms relaxed under strains of about 2%, x along a and y in the plane of a and b). Hill's mean of those gives a bulk modulus of 150 GPa and a shear modulus of 84.6 GPa. These numbers may be far off, and don't count as results."]}, "run_times": {"this_calculation": ["The learned potential PET-OMat, finite-difference Hessian to precondition DFT's relaxation, 6 runs (5 atoms): 11 to 12 s each on 4 vCPUs (AMD EPYC), summing to 70 s.", "VASP, MS2 relaxation in a fixed cell for the elastic constants, 6 runs (5 atoms, 16×16×16 k-mesh, spin-polarised): from 27 min (2 steps) to 5.9 h (4 steps) on 32 vCPUs, summing to 12 h.", "Together these used 389 vCPU-hours."]}}